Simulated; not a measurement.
{"formula": "Ca2CoRuO6", "space_group": "P-1", "property": "Bader charges", "method": {"name": "r²SCAN+U (U = 2.3 eV on Co), with Bader's analysis of the density", "program": "our DFT code", "known_error": "In our tests on over 100 crystals, our DFT code's and VASP's mean charges of an element differed by 0.01 e in the median, and by about 0.3 e at most, in perchlorates, where our DFT code's match a calculation with all the electrons."}, "notes": ["A Bader charge is not an oxidation state: in a salt it's usually smaller, and in an alloy it also counts how the atoms share the space.", "Our own script averages the atoms' charges, and gives any maximum of the density on a bond between two like atoms of a non-metal or metalloid to those atoms.", "The remaining notes are on the crystal's structure and ground state.", "A non-collinear magnetic order, of which none was calculated, may be lower.", "r²SCAN+U can choose the wrong magnetic order, or give one to a crystal that really has none."], "caution": "The crystal's structure or ground state is in some doubt; see the notes after the results.", "values": {"mean_charges_e": {"Ca": 1.62, "Co": 1.76, "Ru": 2.12, "O": -1.18}, "mean_basin_volumes_Å3": {"Ca": 11.5, "Co": 7.4, "Ru": 9.6, "O": 12.1}}, "structure": {"cell": {"a": 5.36, "b": 5.391, "c": 5.386, "alpha": 119.05, "beta": 91.42, "gamma": 118.61}, "sites": [["Ca", "2i", 0.2639, 0.5177, 0.7645], ["Co", "1a", 0, 0, 0], ["Ru", "1f", 0.5, 0, 0.5], ["O", "2i", 0.1634, 0.9058, 0.6504], ["O", "2i", 0.3061, 0.512, 0.2047], ["O", "2i", 0.2996, 0.0031, 0.1968]], "relaxed_in": "r²SCAN+U (U = 2.3 eV on Co)", "starting_structure": "a calculated one from the Alexandria database"}, "ground_state": {"method": "r²SCAN+U", "program": "our DFT code", "energy_above_hull_meV_per_atom": 35, "magnetic_order": "antiferromagnetic", "kind_of_order_is_decided_in_this_method": false}, "notes_on_the_results": {"notes": ["The remaining notes are on the crystal's structure and ground state.", "Another structure of this formula, one built by analogy with a form of Ca₂FeRuO₆, in space group P2_1/c, lies below the crystal.", "In its magnetic order, a distortion shifts atoms by up to 0.05 Å, which is averaged out in the structure that is given.", "The crystal has moments on Ru, which has no U, and in our tests on such compounds the gap in r²SCAN+U was typically a third of HSE06's.", "The ground state leaves out spin–orbit coupling, which is strong on Ru, and can change or remove the moments, and with them the order and any gap.", "In r²SCAN+U, a start with all its Co switched from high to low spin relaxes to about 67 meV per switched Co above the ground state, and to 51 in the best order found for the remaining spins. Any remaining spins were started parallel, so a start's first figure includes whatever that costs against their best order.", "In r²SCAN+U, a second search of the magnetic orders, which began from 0.1 μB on at least one Co, ends 5.1 meV per atom above the ground state. The balance between spin states depends strongly on the U, so the real crystal may be in another.", "A state with lower spins lies too close for these few starts to rule it out, so the kind of order isn't decided.", "Its competing phases had fewer starts in their searches, so one with Co may have a lower state too, which would raise the energy above the hull."]}, "run_times": {"this_property": ["Our DFT code, r²SCAN+U single point with Bader charges (40 atoms, 128 k-points, spin-polarised): 11 min on 16 vCPUs (Intel Xeon)."]}}